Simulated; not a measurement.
{"formula": "Cr5SnSe8", "space_group": "Cm", "property": "electric field gradients and quadrupole couplings", "method": {"name": "r²SCAN", "program": "dft", "known_error": "In our tests on 74 crystals, none a known magnet or with a U, 83 quadrupole couplings lay typically 10% from the measured ones, but small ones can be far off, and in four salts with nearly degenerate d orbitals Fe's Mössbauer splittings were mostly 1.6 to 3 times too large."}, "notes": ["The gradients are for atoms at rest. Vzz is the tensor's principal value of largest size. A coupling is the size of eQVzz/h, for the isotope's tabulated quadrupole moment Q (Stone, IAEA, INDC(NDS)-0833, 2021). A site's number counts its element's sites in the structure's order.", "Spin–orbit coupling is left out, which can move the gradients at and beside Sn. In our tests it moved some heavy elements' by next to nothing, and Bi's in Bi₂Se₃ by over half.", "The gradients are those of the magnetic state, whose order, uneven filling of the orbitals or slight distortion can give a site a gradient or an asymmetry that the structure's symmetry forbids. Where it makes a site's atoms differ, the largest is given. An NQR line leaves out the hyperfine field of that order, which would split it.", "The remaining notes are on the crystal's structure and ground state.", "Without a U, r²SCAN can turn an insulating sulfide or selenide with moments into a metal, as r²SCAN did GaV₄S₈ in our tests, though most such metals had no gap in HSE06 either.", "r²SCAN can give a metal moments that are too large, or that the real one lacks, and can choose the wrong order.", "r²SCAN's large moments on Cr made several metals' volumes over 5% too large in our tests."], "caution": "Some of these results are doubtful; see the notes after them.", "structure": {"cell": {"a": 19.236, "b": 3.659, "c": 9.041, "beta": 104.85}, "sites": [["Cr", "2a", 0, 0, 0], ["Cr", "2a", 0.0482, 0, 0.3552], ["Cr", "2a", 0.34, 0, 0.0272], ["Cr", "2a", 0.639, 0, 0.6993], ["Cr", "2a", 0.6864, 0, 0.0591], ["Sn", "2a", 0.8901, 0, 0.4828], ["Se", "2a", 0.1068, 0, 0.8807], ["Se", "2a", 0.1685, 0, 0.5385], ["Se", "2a", 0.2598, 0, 0.2117], ["Se", "2a", 0.425, 0, 0.8504], ["Se", "2a", 0.5102, 0, 0.5246], ["Se", "2a", 0.5802, 0, 0.1856], ["Se", "2a", 0.7656, 0, 0.8765], ["Se", "2a", 0.9148, 0, 0.1857]], "relaxed_in": "r²SCAN", "starting_structure": "a calculated one from the Alexandria database"}, "values": {"sites": {"Cr1": {"Vzz_1e21_V_per_m2": -0.81, "asymmetry": 0.1, "Vzz_axis": "at 54° to its shortest bond (to Se)", "isotope": "53Cr", "quadrupole_coupling_size_MHz": 2.93, "highest_NQR_line_MHz": 1.47}, "Cr2": {"Vzz_1e21_V_per_m2": -2.25, "asymmetry": 0.09, "Vzz_axis": "towards a neighbouring Se", "isotope": "53Cr", "quadrupole_coupling_size_MHz": 8.17, "highest_NQR_line_MHz": 4.09}, "Cr3": {"Vzz_1e21_V_per_m2": -1.08, "asymmetry": 0.87, "Vzz_axis": "towards a neighbouring Se", "isotope": "53Cr", "quadrupole_coupling_size_MHz": 3.93, "highest_NQR_line_MHz": 2.2}, "Cr4": {"Vzz_1e21_V_per_m2": 1.04, "asymmetry": 0.53, "Vzz_axis": "at 79° to its shortest bond (to Se)", "isotope": "53Cr", "quadrupole_coupling_size_MHz": 3.76, "highest_NQR_line_MHz": 1.96}, "Cr5": {"Vzz_1e21_V_per_m2": 0.52, "asymmetry": 0.61, "Vzz_axis": "at 61° to its shortest bond (to Se)", "isotope": "53Cr", "quadrupole_coupling_size_MHz": 1.87, "highest_NQR_line_MHz": 0.993}, "Sn": {"Vzz_1e21_V_per_m2": 4.72, "asymmetry": 0.24}, "Se1": {"Vzz_1e21_V_per_m2": -3.98, "asymmetry": 0.09}, "Se2": {"Vzz_1e21_V_per_m2": -5.3, "asymmetry": 0.15}, "Se3": {"Vzz_1e21_V_per_m2": -4.09, "asymmetry": 0.22}, "Se4": {"Vzz_1e21_V_per_m2": 3.55, "asymmetry": 0.15}, "Se5": {"Vzz_1e21_V_per_m2": -12.1, "asymmetry": 0.69}, "Se6": {"Vzz_1e21_V_per_m2": -6.21, "asymmetry": 0.61}, "Se7": {"Vzz_1e21_V_per_m2": 5.69, "asymmetry": 0.15}, "Se8": {"Vzz_1e21_V_per_m2": -9.56, "asymmetry": 0.87}}}, "ground_state": {"method": "r²SCAN", "program": "dft", "energy_above_hull_meV_per_atom": 45, "magnetic_order": "ferromagnetic"}, "notes_on_the_results": {"notes": ["By Löwdin's projections, Cr2's d orbitals hold 4.77 electrons, and dxy + dx²−y² − (dxz + dyz)/2 − dz² is −0.06, with z along the axis of Vzz; Cr3's d orbitals hold 4.75 electrons, and dxy + dx²−y² − (dxz + dyz)/2 − dz² is −0.03, with z along the axis of Vzz; Cr4's d orbitals hold 4.76 electrons, and dxy + dx²−y² − (dxz + dyz)/2 − dz² is +0.01, with z along the axis of Vzz. These counts move charge from anions to cations, so they compare only between sites with like neighbours, and to about 0.03 electron. A positive imbalance makes Vzz more positive, but uneven p orbitals, which aren't counted, often outweigh it.", "At Sn, Se1, Se2, Se3, Se4, Se5, Se6, Se7 and Se8, a coarser mesh of k-points may change the gradient by up to a quarter, or by 0.04 × 10²¹ V/m² where it is small.", "Where the asymmetry is near 1, Vzz's sign and axis say little."]}, "run_times": {"this_property": ["r²SCAN single point with electric field gradients, 2 runs (14 atoms, spin-polarised): 2.6 min (360 k-points) and 4.5 min (648 k-points) on 16 vCPUs (AMD EPYC).", "r²SCAN single point (14 atoms, 392 k-points, spin-polarised): 3.0 min on 16 vCPUs (AMD EPYC).", "Together these used 2.7 vCPU-hours."]}}